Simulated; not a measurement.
{"formula": "BeAlSiO4(OH)", "space_group": "P2_1/c", "property": "Seebeck coefficient against doping and temperature", "of": {"carriers": "electrons"}, "method": {"name": "Boltzmann equation at a constant relaxation time, on r²SCAN's bands with spin–orbit coupling", "program": "The DFT code and BoltzTraP2 26.3.1", "known_error": "In our only tests with gaps over 1 eV in r²SCAN, on three oxides and TiCoSb, whose gaps reach 2.2 eV, it fell short of all 14 measured coefficients, typically by a third. Our checks add no k-points between the lines that a note describes, so a value can occasionally be off by several times what they show, above all where many bands cross near an edge, as in a supercell."}, "notes": ["Each mass is that of one parabolic band with as many electrons and the same conductivity or Seebeck coefficient.", "The values without an axis are for grains of all orientations side by side. In so low a symmetry the axes are the conductivity's principal ones, which are found anew at each doping and temperature.", "While one sign of carrier conducts, the coefficient depends on how the relaxation time changes with energy, and not on its length. The second set of values has scattering in proportion to the density of states, which in doped crystals missed measurements by more, nearly always falling short, and sometimes had the wrong sign.", "The highest power factor is sought among the dopings of 10¹⁷ to 10²¹ per cm³ that give the coefficient the carriers' own sign, and leave the Fermi level within 0.5 eV of the gap.", "Doping only moves the Fermi level in the static crystal's bands, which is crude at 10²¹ per cm³. Phonon drag and polarons are left out, and whether the crystal can be so doped or so heated isn't calculated.", "The remaining notes are on the crystal's structure and ground state.", "The gap in r²SCAN is typically 20 to 30% too narrow, by our tests."], "caution": "Some of these results are doubtful; see the notes after them.", "values": {"net_doping_per_cm3": [1e+18, 1e+19, 1e+20, 1e+21], "seebeck_coefficient_microvolt_per_K": {"300 K": [-398, -208, -66, null], "600 K": [-489, -293, -121, null], "900 K": [-542, -346, -163, null]}, "seebeck_coefficient_with_scattering_by_density_of_states_microvolt_per_K": {"300 K": [-354, -168, -42, null], "600 K": [-442, -248, -85, null], "900 K": [-493, -297, -120, null]}, "seebeck_coefficient_by_axis_microvolt_per_K": {"best conducting": {"300 K": [-399, -208, -66, null], "600 K": [-489, -294, -121, null], "900 K": [-543, -346, -163, null]}, "second": {"300 K": [-398, -208, -66, null], "600 K": [-489, -294, -122, null], "900 K": [-543, -346, -163, null]}, "third": {"300 K": [-398, -208, -66, null], "600 K": [-488, -293, -120, null], "900 K": [-542, -345, -162, null]}}, "conductivity_over_relaxation_time_1e18_per_ohm_m_s": {"300 K": [0.058, 0.58, 5.6, null], "600 K": [0.057, 0.56, 5.5, null], "900 K": [0.055, 0.55, 5.4, null]}, "conductivity_over_relaxation_time_by_axis_1e18_per_ohm_m_s": {"best conducting": {"300 K": [0.06, 0.6, 5.8, null], "600 K": [0.059, 0.59, 5.7, null], "900 K": [0.058, 0.57, 5.6, null]}, "second": {"300 K": [0.058, 0.58, 5.5, null], "600 K": [0.057, 0.56, 5.5, null], "900 K": [0.055, 0.55, 5.4, null]}, "third": {"300 K": [0.056, 0.55, 5.3, null], "600 K": [0.054, 0.54, 5.2, null], "900 K": [0.053, 0.53, 5.1, null]}}, "fermi_level_above_the_conduction_band_bottom_eV": {"300 K": [-0.05, 0.01, 0.16, null], "600 K": [-0.16, -0.04, 0.14, null], "900 K": [-0.3, -0.11, 0.12, null]}, "conductivity_mass_in_electron_masses": {"300 K": [0.49, 0.49, 0.51, null], "600 K": [0.5, 0.5, 0.51, null], "900 K": [0.51, 0.51, 0.52, null]}, "seebeck_mass_in_electron_masses": {"300 K": [0.48, 0.48, 0.48, null], "600 K": [0.48, 0.48, 0.49, null], "900 K": [0.49, 0.49, 0.49, null]}, "highest_power_factor_over_relaxation_time_1e10_W_per_m_K2_s": {"300 K": 2.9, "600 K": 8.1, "900 K": 15}, "doping_at_that_power_factor_per_cm3": {"300 K": 3e+19, "600 K": 9e+19, "900 K": 2e+20}, "seebeck_coefficient_at_that_power_factor_microvolt_per_K": {"300 K": -133, "600 K": -131, "900 K": -134}, "gap_of_these_bands_eV": 6.35}, "structure": {"cell": {"a": 4.632, "b": 14.328, "c": 4.778, "beta": 100.26}, "sites": [["Be", "4e", 0.043, 0.1989, 0.3262], ["Al", "4e", 0.4574, 0.555, 0.2486], ["H", "4e", 0.512, 0.2043, 0.4783], ["Si", "4e", 0.0362, 0.6004, 0.6771], ["O", "4e", 0.0261, 0.7002, 0.8434], ["O", "4e", 0.1517, 0.6229, 0.3789], ["O", "4e", 0.2631, 0.5324, 0.8815], ["O", "4e", 0.2891, 0.0532, 0.8991], ["O", "4e", 0.3789, 0.168, 0.3418]], "relaxed_in": "r²SCAN", "starting_structure": "a measured one from the Crystallography Open Database"}, "ground_state": {"method": "r²SCAN", "program": "dft", "energy_above_hull_meV_per_atom": 0, "magnetic_order": "none"}, "notes_on_the_results": {"notes": ["The bands have a gap of 6.35 eV, against a gap of 6.35 eV without spin–orbit coupling.", "The sums count the calculated bands' states within 1.2 eV of the band edges, with BoltzTraP2's limit on the Fermi function's argument (fd._FD_XMAX) set to 60. For the second set, our script finds the mean squared velocity at each energy in bins of 0.005 meV, on up to eight randomly shifted k-meshes.", "BoltzTraP2 interpolated the bands from 954 k-points that symmetry leaves distinct, and misses further points near the edges by about 1 meV. The crystal's lattice planes lie up to 14.3 Å apart, so each k-point near a band edge was put on a line of 16 across the zone, at right angles to those planes. As a check, the sums were repeated with lines of half as many, and with a Fourier series that is smoother from one line to the next, each time with other random shifts. That changes the given tables of Seebeck coefficients and conductivities by 3% or less, with a coefficient's size taken as at least 86 μV/K and at most 500.", "A null Seebeck coefficient at one doping is where the Fermi level would lie over 0.5 eV beyond the gap, which wasn't calculated."]}, "run_times": {"this_property": ["r²SCAN+SOC single point with band energies, 3 runs (36 atoms, 30 k-points): from 33 s (bands at 47 k-points) to 88 s (bands at 180 k-points) on 16 vCPUs (AMD EPYC), summing to 2.7 min.", "r²SCAN+SOC single point with band energies, 3 runs (36 atoms, 30 k-points): from 2.1 min to 4.4 min (both of those: bands at 238 k-points) on 16 vCPUs (Intel Xeon), summing to 11 min.", "BoltzTraP2, band interpolation and Boltzmann transport, 3 runs (36 atoms, 16 bands): from 31 s (518 irreducible k-points) to 49 s (954 irreducible k-points) on 4 vCPUs (AMD EPYC), summing to 2.1 min.", "Together these used 3.7 vCPU-hours."]}}